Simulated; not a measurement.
{"formula": "La3Mg2Au2Si4", "space_group": "Immm", "property": "optical response and colour of a metal", "method": {"name": "r²SCAN", "program": "dft", "known_error": "In our tests on 21 metals, its reflectance near 633 nm missed the measured one by 4 percentage points in the median, but by 19 to 28 in copper, TiN and AuAl₂, and in an earlier test by 38 in VN."}, "notes": ["The spectrum is that of independent particles, without local fields or spin–orbit coupling. The free electrons' damping isn't calculated, but taken as 0.1 eV. The transitions between bands are smeared by 0.1 eV, and their lifetimes, which would smooth peaks and dips, are left out.", "A reflectance is a flat surface's at normal incidence, and the colour is that of its mirror reflection in daylight. They and ε are means over polarisations. The film is free-standing and has that mean ε, and the sunlight is AM1.5G. The sphere is far smaller than the wavelength, and a value for a range is a mean over photon energy.", "r²SCAN misplaces the f levels of La, so the transitions from or to them are unreliable.", "The lowest plasmon is taken as the first energy at which ε₁ rises through zero with an ε₂ under 2, or under 5 if that zero is sharp. The strongest peak of energy loss can lie far higher. Over 8 eV ε₁ often grazes zero, so the plasmon can be many eV wide, and another zero could have counted. Its energy hasn't been tested against measurement."], "values": {"unscreened_plasma_energy_of_free_electrons_eV": 2.51, "least_unscreened_plasma_energy_over_polarisations_eV": 2.07, "polarisation_of_plasmon_and_onset": "along b", "lowest_plasmon_eV": 13.5, "interband_onset_eV": null, "reflectance_percent": {"450 nm": 49, "550 nm": 51, "633 nm": 50, "650 nm": 50}, "permittivity_at_633_nm": {"ε1": 7.9, "ε2": 21}, "interband_ε2": {"0.5 eV": 21, "0.75 eV": 22, "1 eV": 17, "1.25 eV": 20, "1.5 eV": 20, "2 eV": 21, "3 eV": 15, "5 eV": 9.3}, "colour_CIELAB": {"L*": 77, "a*": -1, "b*": 1, "C*": 1}, "sunlight_absorbed_by_an_opaque_piece_percent": 50, "daylight_through_a_10_nm_film_percent": 22, "width_of_hyperbolic_range_eV": 0.0, "absorption_of_a_small_sphere_in_water_um2_per_um3": {"400 to 700 nm": 13, "700 to 1350 nm": 4.4}, "mean_interband_ε2_from_800_to_2500_nm": 20}, "structure": {"cell": {"a": 4.356, "b": 4.361, "c": 26.162}, "sites": [["La", "2a", 0, 0, 0], ["La", "4j", 0.5, 0, 0.3607], ["Mg", "4i", 0, 0, 0.25], ["Au", "4j", 0.5, 0, 0.0911], ["Si", "4i", 0, 0, 0.4543], ["Si", "4j", 0.5, 0, 0.1867]], "relaxed_in": "r²SCAN", "starting_structure": "a calculated one from the Open Quantum Materials Database"}, "ground_state": {"method": "r²SCAN", "program": "dft", "energy_above_hull_meV_per_atom": 25, "magnetic_order": "none"}, "notes_on_the_results": {"notes": ["The free electrons' plasma energy is 2.51 eV (2.6 along a, 2.8 along b and 2.1 along c). The plasmon is given for light polarised along b, where the crystal conducts best. That polarisation's ε₁ first rises through zero at 0.65 eV, but with an ε₂ of 17 that is too damped to count as a plasmon. The lowest zero that is sharp, or has little loss, is the plasmon at 13.50 eV.", "Up to 8 eV, the mean ε₂ of the transitions between bands has a local peak of 21 at 2.0 eV. For light polarised along b, the ε₂ of the transitions between bands is already over 1 at 0.3 eV, the lowest energy that is looked at, so no onset is given. A clear window, in which it stays under 1 just above the plasmon, is looked for only where the plasmon lies under 5 eV.", "At 633 nm, depending on the polarisation, it reflects 49% along a, 47% along b and 55% along c, a contrast of 8 points.", "The absorption of a small sphere of it in water has no strong, clear peak between 0.5 and 5 eV, but rises to 55 μm² per μm³ by 5 eV. The sphere's plasmon needs ε₁ near −3.5 and a small ε₂.", "From 2.18 eV to 3.84 eV, ε₁ is negative for one polarisation and positive for another, and that is the widest of several such stretches. But to count as hyperbolic it has to be larger in size than ε₂ in both, and no such range is 0.05 eV wide. Within that stretch it comes nearest at 2.49 eV, where ε is 4.1 + 14i along a, 5.6 + 21i along b and −5.5 + 19i along c."]}, "run_times": {"this_property": ["r²SCAN single point with independent-particle optics (11 atoms, 240 k-points, 161 bands, k·p interpolation between the k-points): 3.6 min on 4 vCPUs (AMD EPYC)."]}}